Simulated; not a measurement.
{"property": "migration barrier of a dopant or an impurity", "host": "ZnO", "host_structure": "wurtzite", "guest": "Br", "defect": "interstitial Br", "charge": -1, "unpaired_electrons": 0, "choice_of_charge": "A rough first look in r²SCAN tried the charges +1 and −1. This one was taken as the lowest of those over part of the gap. It needn't be the stable one at a given Fermi level.", "definition": "The highest point of the lowest path that was found on which the guest can travel without end in at least one direction, counted from the defect's lowest form (a form is a relaxed local minimum), at a fixed charge and spin. As for diffusion in equilibrium, the path needn't pass through that form, though a guest that starts there has to get out of it first. The guest may take a host atom's site while that atom stays beside it (within 3.3 Å for the lowest form, unless the path has a lower one, and about 4.7 Å on the way, or 0.3 Å more in the larger cell). It leaves out the energy to form the defect, and any trapping at others.", "method": "Plane-wave PAW DFT in our DFT code, on the host's r²SCAN lattice, with the supercell fixed and all atoms free. Forms were relaxed from many starts and joined by climbing-image elastic bands, in r²SCAN at 420 eV, in 96 sites with one mean-value k-point. The search then went on from its low forms and hops in 300 sites with one mean-value k-point. In all it took 150 relaxations and 117 bands in r²SCAN. r²SCAN's barrier is from single points on the deciding structures, at 520 eV with 2×2×2 k-points. HSE06's adds to each of those the change from r²SCAN to HSE06 in the 96-site cell, where both relaxed the forms and the bands. HSE06 had no search of its own. The barrier has no spin polarisation. Single points at 420 eV, with the searches' k-points, then tested the lowest form and the highest saddle against r²SCAN's triplet and, if that lay under 2.5 eV above, against a start with opposite spins. Warnings about magnetism can come from those. A charged cell has a uniform background, and no correction, which would nearly cancel in a barrier. There is no zero-point, thermal, spin–orbit or added dispersion term.", "known_errors": "Against measured barriers of interstitials, r²SCAN missed 13 in covalent semiconductors, mostly silicon, by 0.11 eV on average (at worst 0.75 too low); 5 of H, Li and He in TiO₂, SnO₂ and In₂O₃ by 0.42 eV on average (at worst 1.15 too low); and 10 loosely measured ones, most in nitrides, by 0.43 eV on average (at worst 1.15 too low). HSE06 did about as well. None was of a halogen or in HfO₂, ZrO₂ or Al₂O₃, and a measured barrier can include trapping or be along a harder direction. The search can miss a lower form or path. A second one, with other random starts and twice the effort, moved 3 of 97 barriers by over 0.1 eV. VASP, on the same structures, came within 0.02 eV of 18 r²SCAN barriers of closed-shell defects in hosts with a gap, on average, and 0.11 at worst.", "migration_barrier_eV": {"r2SCAN": 0.95, "HSE06": 0.93}, "r2SCAN_barrier_is_for_travel": "in all three dimensions", "directions": {"about": "These are r²SCAN's as relaxed, and those by extent count from form A. Directions and planes are in the conventional cell, and stand for their equivalents, which together may span more dimensions than one path does. All but the lowest had a lighter search, and so are upper bounds.", "r2SCAN_barriers_by_extent_of_travel_eV": {"in all three dimensions": 0.94}, "if_it_never_rests_on_a_host_site": {"r2SCAN_barrier_eV": 0.68, "from_a_form_whose_r2SCAN_energy_is_eV": 0.45, "which_is": "Br 0.6 Å from a site of O, with a displaced O atom 2.6 Å from it. Nearest to the guest are 4 Zn at 2.31 to 2.60 Å and 1 O at 2.60 Å."}}, "path": {"about": "Structures and energies here are r²SCAN's as relaxed, before the final single points, and energies count from form A. A letter stands for all of a form's copies by symmetry, and a hop may be taken either way. Up to five of the lowest forms are listed, with those on the path. Other atoms than those named may lie well off their sites.", "forms": {"A": {"r2SCAN_energy_eV": 0.0, "is": "Br on a site of O, with a displaced O atom 3.6 Å from it. Nearest to the guest are 4 Zn at 2.46 to 2.51 Å."}, "B": {"r2SCAN_energy_eV": 0.14, "is": "Br 0.5 Å from a site of O, with a displaced O atom 2.8 Å from it. Nearest to the guest are 4 Zn at 2.39 to 2.59 Å and 1 O at 2.78 Å."}, "C": {"r2SCAN_energy_eV": 0.15, "is": "Br on a site of O, with a displaced O atom 3.8 Å from it. Nearest to the guest are 4 Zn at 2.46 to 2.51 Å."}, "D": {"r2SCAN_energy_eV": 0.33, "is": "Br 0.5 Å from a site of O, with a displaced O atom 2.7 Å from it. Nearest to the guest are 4 Zn at 2.35 to 2.54 Å and 1 O at 2.71 Å."}, "E": {"r2SCAN_energy_eV": 0.45, "is": "Br 0.6 Å from a site of O, with a displaced O atom 2.6 Å from it. Nearest to the guest are 4 Zn at 2.31 to 2.60 Å and 1 O at 2.60 Å."}, "F": {"r2SCAN_energy_eV": 0.62, "is": "Br 1.0 Å from a site of Zn, with a displaced O atom 2.5 Å from it. Nearest to the guest are 1 Zn at 2.24 Å, 1 O at 2.45 Å and 3 Zn at 2.69 to 2.70 Å."}, "G": {"r2SCAN_energy_eV": 0.64, "is": "Br 0.9 Å from a site of Zn, with a displaced Zn atom 2.3 Å from it. Nearest to the guest are 1 Zn at 2.27 Å, 3 Zn at 2.63 to 2.75 Å and 2 O at 2.67 to 2.83 Å."}}, "hops": [{"hop": 1, "between": ["B", "A"], "largest_moves": "O by 2.1 Å, O by 1.7 Å and Br by 0.4 Å", "r2SCAN_energies_along_it_eV": [0.14, 0.3, 0.57, 0.68, 0.52, 0.11, 0.0]}, {"hop": 2, "between": ["A", "C"], "largest_moves": "O by 0.7 Å", "r2SCAN_energies_along_it_eV": [0.0, 0.03, 0.12, 0.16, 0.15]}, {"hop": 3, "between": ["D", "C"], "largest_moves": "O by 2.5 Å, O by 2.0 Å and Br by 0.5 Å", "r2SCAN_energies_along_it_eV": [0.33, 0.45, 0.53, 0.94, 0.69, 0.39, 0.15], "is_the_highest": true}, {"hop": 4, "between": ["D", "G"], "largest_moves": "Zn by 1.4 Å, Br by 1.3 Å and O by 1.1 Å", "r2SCAN_energies_along_it_eV": [0.33, 0.44, 0.49, 0.93, 0.79, 0.7, 0.64]}, {"hop": 5, "between": ["G", "F"], "largest_moves": "O by 0.9 Å, Br by 0.9 Å and Zn by 0.8 Å", "r2SCAN_energies_along_it_eV": [0.64, 0.69, 0.74, 0.68, 0.62]}], "a_sequence_of_hops_that_repeats": [1, 2, 3, 4, 5, 5, 4, 3, 2, 1], "at_the_highest_saddle": "Nearest to the guest are 4 Zn at 2.33 to 2.54 Å and 1 O at 2.63 Å."}, "r2SCAN_as_relaxed_by_sites_in_the_supercell_eV": {"96": 0.84, "300": 0.94, "96, for the larger cell's form and saddle": 0.82}, "structures": {"about": "The cells are the host's r²SCAN ones. The atoms are those within 4.5 Å of the guest, in Å from it, as r²SCAN relaxed them. The saddle needn't lie beside the lowest form.", "space_group": "P6_3mc (186)", "conventional_cell_ang": [[3.235, 0.0, 0.0], [-1.618, 2.802, 0.0], [0.0, 0.0, 5.211]], "supercell_ang": [[0.0, 0.0, -15.634], [8.088, -14.008, 0.0], [-8.088, -14.008, 0.0]], "lowest_form": ["Br 0.00 0.00 0.00", "Zn -0.04 -2.30 0.88", "Zn -2.02 1.11 0.87", "Zn 2.05 1.20 0.77", "Zn -0.10 -0.05 -2.50", "Zn -0.02 0.00 3.29", "O -1.76 0.93 -2.62", "O -0.07 -1.98 -2.63", "O 1.54 0.99 2.76", "O 1.49 0.91 -2.84", "O -1.74 2.85 0.09", "O 1.58 -2.94 0.08", "O -1.71 -2.88 0.09", "O -3.37 -0.03 0.09", "O -1.72 0.92 2.76", "O -0.07 -1.94 2.77", "O 1.49 3.03 0.22", "O 3.31 -0.25 1.05", "O 3.19 1.45 -0.88", "Zn 1.71 2.64 -1.78", "Zn -1.64 2.77 -1.90", "Zn 1.56 -2.82 -1.90", "Zn -1.67 -2.85 -1.89", "Zn -3.31 -0.02 -1.89", "Zn 3.19 0.05 -2.13", "Zn -0.14 3.79 0.78", "Zn -3.30 -1.90 0.72", "Zn 3.17 -2.10 0.88", "O 0.01 3.65 -2.48", "O 3.16 -1.85 -2.53", "Zn 3.24 -0.09 3.10"], "highest_saddle": ["Br 0.00 0.00 0.00", "Zn -1.87 -1.07 0.88", "Zn 0.50 0.31 -2.38", "Zn 2.40 -0.55 0.51", "Zn 0.66 2.39 0.52", "O 2.19 1.37 -0.49", "O -1.30 -2.71 -0.03", "O -3.01 0.24 -0.03", "O -1.20 -0.68 -2.74", "O -1.29 -0.73 2.71", "Zn 0.42 0.26 3.07", "O 2.10 -2.49 -0.04", "O -1.22 3.07 -0.03", "O 2.10 -0.63 2.50", "O 0.48 2.15 2.50", "Zn -1.19 -2.51 -2.00", "Zn -2.78 0.25 -2.01", "Zn 0.46 -3.40 0.57", "O 2.12 -0.68 -2.74", "Zn -2.79 2.11 0.58", "O 0.43 2.18 -2.78", "Zn -1.13 3.07 -1.99", "Zn 2.08 -2.50 -2.02", "Zn 3.65 0.36 -1.90", "O 1.60 3.81 -0.29", "Zn 2.10 3.00 -1.94", "O 4.16 0.05 0.00", "Zn 3.73 1.99 0.48", "O 0.45 -3.44 2.56", "O 0.45 -3.43 -2.63", "Zn -1.16 -2.61 3.28", "O -2.79 2.13 2.57", "Zn -2.85 0.32 3.28", "O -2.77 2.12 -2.64"]}, "warnings_in_any_run_including_those_set_aside": {"cutoff_below_recommended": "The cutoff of 420 eV is below the recommended 500 eV.", "neb_end_point": "The last end point is at least 0.005 eV higher than another geometry on the same side of the energy maximum, so the barrier from this end point is underestimated.", "lost_moment": "An atom or the cell lost its initial magnetic moment."}, "run_times": ["a first look at one charge, with several r²SCAN relaxations side by side, in our DFT code (97 atoms): 301 s on 16 vCPUs (AMD EPYC).", "a stretch of the search, which is many r²SCAN relaxations and elastic bands, in our DFT code, 7 runs (97 to 301 atoms): 909 to 7,031 s each on 16 vCPUs (AMD EPYC, Intel Xeon).", "r²SCAN single point, in our DFT code, 2 runs (97 atoms): 23 to 25 s each on 16 vCPUs (AMD EPYC).", "r²SCAN single point, at the higher cutoff and on the finer mesh, in our DFT code, 6 runs (301 atoms): 406 to 515 s each on 16 vCPUs (AMD EPYC).", "relaxations in r²SCAN and then in HSE06, in our DFT code, 2 runs (97 atoms): 87 to 99 s each on 16 vCPUs (AMD EPYC).", "elastic bands in r²SCAN and then in HSE06, with their ends' relaxations, in our DFT code, 4 runs (97 atoms): 355 to 495 s each on 16 vCPUs (AMD EPYC).", "HSE06 single point, in our DFT code (97 atoms): 78 s on 16 vCPUs (AMD EPYC).", "r²SCAN single points that test a closed shell against spin-polarised states, in our DFT code (301 atoms): 892 s on 16 vCPUs (AMD EPYC).", "r²SCAN and HSE06 single points that test a closed shell against spin-polarised states, in our DFT code, 2 runs (97 atoms): 322 to 378 s each on 16 vCPUs (AMD EPYC)."]}